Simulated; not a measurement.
{"formula": "AgPd4Te8", "space_group": "F-43m", "property": "relaxed structure and formation energy", "method": {"name": "r²SCAN+rVV10", "program": "dft"}, "notes": ["A learned potential took the relaxation's first steps, and DFT finished it. No distortion of lower symmetry was looked for, except any that an order of spins or orbitals brings, so the crystal may be unstable against one.", "The values with spin–orbit coupling rest on a further run, with no atom moved. All the others leave it out.", "The hull is built from a list of measured and predicted phases of these elements, in the same method. Most of those were relaxed by a learned potential and then loosely by DFT, which in a few left the potential's cell as it was.", "In our tests the cohesive energies of 22 transition metals missed by 0.4 eV per atom on average, and a compound carries its elements' errors in proportion.", "The states at the Fermi level are averaged over about 0.1 eV.", "A label such as Te1 counts that element's sites, in the structure's order.", "The formation energy is relative to fcc Ag, fcc Pd (ferromagnetic in r²SCAN+rVV10, unlike the real metal; the moments lower that metal by about 10 meV per Pd atom) and trigonal Te.", "Our list of phases has no other structure of this formula, so none was compared."], "structure": {"cell": {"a": 11.26}, "sites": [["Ag", "4a", 0, 0, 0], ["Pd", "16e", 0.3777, 0.3777, 0.3777], ["Te", "16e", 0.1384, 0.1384, 0.1384], ["Te", "16e", 0.6158, 0.6158, 0.6158]], "relaxed_in": "r²SCAN+rVV10", "before_relaxation": {"source": "a calculated one from the Alexandria database", "space_group": "F-43m", "cell": {"a": 11.45}, "sites": [["Ag", "4a", 0, 0, 0], ["Pd", "16e", 0.3774, 0.3774, 0.3774], ["Te", "16e", 0.1394, 0.1394, 0.1394], ["Te", "16e", 0.6129, 0.6129, 0.6129]]}}, "values": {"formation_energy_eV_per_atom": -0.239, "energy_above_hull_meV_per_atom": 83, "cohesive_energy_eV_per_atom": 3.39, "band_gap_eV": 0.0, "states_at_fermi_level_per_eV_per_atom": 0.54, "unenhanced_sommerfeld_coefficient_mJ_per_K2_per_mol_of_atoms": 1.27, "density_g_per_cm3": 7.23, "volume_Å3_per_atom": 27.45, "magnetic_order": "none", "formation_energy_with_spin_orbit_eV_per_atom": -0.24, "band_gap_with_spin_orbit_eV": 0.0, "states_at_fermi_level_with_spin_orbit_per_eV_per_atom": 0.56, "dimensions_of_bonding": 3, "is_polar": false, "nearest_neighbours_Å": {"Pd–Te": 2.68, "Ag–Te": 2.7}, "neighbours": {"Ag": "4 Te at 2.70 Å [AgTe₄ tetrahedron]", "Pd": "6 Te (3 at 2.68 and 3 at 2.71 Å) [PdTe₆ octahedron, angles 82 to 96°]", "Te1": "1 Ag at 2.70 Å and 3 Pd at 2.71 Å", "Te2": "3 Pd at 2.68 Å"}, "shortest_distances_of_other_pairs_Å": {"Pd–Pd": 3.89}, "lowest_mixture_of_other_formulas": [{"formula": "PdTe2", "space_group": "P-3m1", "share_of_atoms": 0.923, "formation_energy_eV_per_atom": -0.349, "structure_is_from": "the Materials Project"}, {"formula": "Ag", "share_of_atoms": 0.077}], "energy_above_that_mixture_meV_per_atom": 83}, "notes_on_the_results": {"notes": ["Through its 4 Te, Ag shares corners with 12 Pd. Through its 6 Te, Pd shares edges with 6 Pd, and corners with 3 Ag.", "No lower state came from starting with parallel or opposed spins. The first, coarse run had moments, which died in the relaxation."], "on_the_method": {"known_error": "On compounds with a large volume per atom in our tests, it missed measured formation enthalpies by 0.06 eV per atom and volumes by 1.7% on average. Its competing phases and elements may have used any of our builds. Put on one zero, their energies agreed within 0.13 meV per atom in nine of ten, but about one magnetic run in fifty ended in another state."}}, "run_times": {"relaxation_and_ground_state": ["The learned potential PET-MAD, first guess at the structure, which DFT may not use (13 atoms): 21 s on 4 vCPUs (Intel Xeon).", "r²SCAN+rVV10 single point, 7 runs (13 atoms): from 15 s (128 k-points, light settings) to 39 s (7×7×7 k-mesh) on 4 vCPUs (Intel Xeon), summing to 3.1 min.", "r²SCAN+rVV10 single point, 4 runs (spin-polarised, light settings): from 19 s (13 atoms, 5×5×5 k-mesh) to 71 s (26 atoms, 64 k-points) on 16 vCPUs (Intel Xeon), summing to 2.9 min.", "r²SCAN+rVV10 relaxation, 2 runs (13 atoms, 5×5×5 k-mesh, spin-polarised, 5 steps): 23 to 32 s each on 16 vCPUs (Intel Xeon).", "r²SCAN+rVV10 single point with band energies (13 atoms, 5×5×5 k-mesh, bands at 47 k-points): 17 s on 16 vCPUs (Intel Xeon).", "r²SCAN+rVV10 single point with density of states (13 atoms, 4×4×4 k-mesh, 8×8×8 k-mesh for the density of states): 22 s on 16 vCPUs (Intel Xeon).", "r²SCAN+rVV10+SOC single point with density of states (13 atoms, 4×4×4 k-mesh, 8×8×8 k-mesh for the density of states): 76 s on 16 vCPUs (Intel Xeon).", "Together these used 1.7 vCPU-hours."]}}